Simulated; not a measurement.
{"formula": "SnVS2", "space_group": "R-3m", "property": "relaxed structure and formation energy", "method": {"name": "r²SCAN", "program": "dft", "known_error": "On magnetic metals in our tests, it missed measured formation enthalpies by 0.08 eV per atom and volumes by 2% on average. Its competing phases and elements may have used any of our builds. Put on one zero, their energies agreed within 0.13 meV per atom in nine of ten, but about one magnetic run in fifty ended in another state."}, "notes": ["A learned potential took the relaxation's first steps, and DFT finished it. No distortion of lower symmetry was looked for, except any that an order of spins or orbitals brings, so the crystal may be unstable against one.", "The values with spin–orbit coupling rest on a further run, with no atom moved and the spins started along c. All the others leave it out.", "The hull is built from a list of measured and predicted phases of these elements, in the same method. Most of those were relaxed by a learned potential and then loosely by DFT, which in a few left the potential's cell as it was.", "In our tests the cohesive energies of 22 transition metals missed by 0.4 eV per atom on average, and a compound carries its elements' errors in proportion.", "The states at the Fermi level are averaged over about 0.1 eV.", "The formation energy is relative to grey Sn, bcc V and orthorhombic S₈.", "Without a U, r²SCAN can turn an insulating sulfide or selenide with moments into a metal, as r²SCAN did GaV₄S₈ in our tests, though most such metals had no gap in HSE06 either.", "r²SCAN can give a metal moments that are too large, or that the real one lacks, and can choose the wrong order."], "structure": {"cell": {"a": 3.387, "c": 24.926}, "sites": [["Sn", "3a", 0, 0, 0], ["V", "3b", 0, 0, 0.5], ["S", "6c", 0, 0, 0.111]], "relaxed_in": "r²SCAN", "before_relaxation": {"source": "a calculated one from the Alexandria database", "space_group": "R-3m", "cell": {"a": 3.272, "c": 25.598}, "sites": [["Sn", "3a", 0, 0, 0], ["V", "3b", 0, 0, 0.5], ["S", "6c", 0, 0, 0.1109]]}}, "values": {"formation_energy_eV_per_atom": -0.819, "energy_above_hull_meV_per_atom": 104, "cohesive_energy_eV_per_atom": 4.28, "band_gap_eV": 0.0, "states_at_fermi_level_per_eV_per_atom": 0.49, "unenhanced_sommerfeld_coefficient_mJ_per_K2_per_mol_of_atoms": 1.16, "density_g_per_cm3": 4.7, "volume_Å3_per_atom": 20.64, "magnetic_order": "antiferromagnetic", "kind_of_order_is_decided_in_this_method": true, "net_moment_μB_per_formula_unit": 0.0, "formation_energy_with_spin_orbit_eV_per_atom": -0.816, "band_gap_with_spin_orbit_eV": 0.0, "states_at_fermi_level_with_spin_orbit_per_eV_per_atom": 0.49, "dimensions_of_bonding": 3, "is_polar": false, "nearest_neighbours_Å": {"V–S": 2.4, "Sn–S": 2.77}, "neighbours": {"Sn": "2 S at 2.77 Å (180° apart) and 6 Sn at 3.39 Å", "V": "6 S at 2.40 Å [VS₆ octahedron]", "S": "3 V at 2.40 Å and 1 Sn at 2.77 Å"}, "shortest_distances_of_other_pairs_Å": {"V–V": 3.39}, "lowest_mixture_of_other_formulas": [{"formula": "V3S4", "space_group": "C2/m", "share_of_atoms": 0.583, "formation_energy_eV_per_atom": -1.304, "structure_is_from": "the Materials Project"}, {"formula": "SnS", "space_group": "Pnma", "share_of_atoms": 0.333, "formation_energy_eV_per_atom": -0.488, "structure_is_from": "the Materials Project"}, {"formula": "Sn", "share_of_atoms": 0.083}], "energy_above_that_mixture_meV_per_atom": 104}, "notes_on_the_results": {"notes": ["Through its 6 S, V shares edges with 6 V. That count leaves out Sn.", "Another structure of this formula, one built by analogy with a form of SnTaS₂, in space group P6_3/mmc, lies 12 meV per atom below the crystal. That structure has a formation energy of −0.830 eV per atom and 19.5 Å³ per atom, and is listed with 8 atoms in its primitive cell. On its own mesh of k-points, that structure's gap is zero in r²SCAN (a full calculation may find another magnetic order, and a gap that differs by about 1 eV).", "In its magnetic order, a distortion strains the crystal by up to 1.5% and shifts atoms by up to 0.01 Å, which is averaged out in the structure that is given. Before that averaging, V has 6 S (4 at 2.38 and 2 at 2.42 Å)."]}, "run_times": {"relaxation_and_ground_state": ["The learned potential PET-OMat, first guess at the structure, which DFT may not use (4 atoms): 11 s on 4 vCPUs (Intel Xeon).", "r²SCAN single point, 9 runs (spin-polarised): from 5 s (4 atoms, 392 k-points, light settings) to 31 s (8 atoms, 361 k-points, light settings) on 4 vCPUs, summing to 2.0 min.", "r²SCAN relaxation (4 atoms, 578 k-points, spin-polarised, 6 steps): 97 s on 4 vCPUs (Intel Xeon).", "r²SCAN relaxation (4 atoms, 3,200 k-points, spin-polarised, 7 steps): 69 s on 16 vCPUs (AMD EPYC).", "r²SCAN single point, 3 runs (4 atoms, light settings): from 4 s (675 k-points) to 11 s (338 k-points, spin-polarised) on 4 vCPUs, summing to 25 s.", "r²SCAN single point, 13 runs (spin-polarised): from 6 s (8 atoms, 392 k-points, light settings) to 63 s (16 atoms, 800 k-points) on 16 vCPUs, summing to 4.9 min.", "r²SCAN relaxation, 10 runs (spin-polarised): from 12 s (8 atoms, 240 k-points, 6 steps) to 83 s (16 atoms, 800 k-points, 4 steps) on 16 vCPUs (AMD EPYC), summing to 5.2 min.", "r²SCAN single point with band energies (8 atoms, 1,600 k-points, bands at 404 k-points, spin-polarised): 28 s on 16 vCPUs (AMD EPYC).", "r²SCAN single point with density of states (8 atoms, 135 k-points, 1,080-point k-mesh for the density of states, spin-polarised): 9 s on 16 vCPUs (AMD EPYC).", "r²SCAN+SOC single point with density of states (8 atoms, 135 k-points, 1,080-point k-mesh for the density of states): 50 s on 16 vCPUs (AMD EPYC).", "Together these used 3.7 vCPU-hours."]}}